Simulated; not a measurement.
{"formula": "Ba2Pd3SnSb4", "space_group": "P-4m2", "property": "Mössbauer parameters", "of": {"nucleus": "121Sb"}, "method": {"name": "r²SCAN+rVV10", "program": "dft", "known_error": "In our tests its isomer shifts missed 16 measured ones by 0.5 mm/s on average, and its quadrupole couplings missed 83 measured ones of various elements, three of them Sb's, by 10% in the median."}, "notes": ["The parameters are for atoms at rest. Velocities are for the γ ray of 37.13 keV. The coupling is eQVzz, for the ground level's tabulated quadrupole moment Q of −543 mb (Stone, IAEA, INDC(NDS)-0833, 2021). A site's number counts its element's sites in the structure's order.", "The isomer shift is against InSb, from the density at the nucleus by a straight line that is fitted to the measured shifts of 16 sites. In our tests that line put InSb itself at +0.47 mm/s, and not at zero. How well it ranks similar crystals hasn't been tested.", "Spin–orbit coupling is left out, which can move the gradients at and beside Sn and Sb. In our tests it moved some heavy elements' by next to nothing, and Bi's in Bi₂Se₃ by over half."], "structure": {"cell": {"a": 4.859, "c": 10.897}, "sites": [["Ba", "2g", 0, 0.5, 0.257], ["Pd", "1a", 0, 0, 0], ["Pd", "2g", 0, 0.5, 0.6121], ["Sn", "1b", 0.5, 0.5, 0], ["Sb", "1c", 0.5, 0.5, 0.5], ["Sb", "1d", 0, 0, 0.5], ["Sb", "2g", 0, 0.5, 0.8574]], "relaxed_in": "r²SCAN+rVV10", "starting_structure": "a calculated one from the Alexandria database"}, "values": {"sites": {"Sb1": {"isomer_shift_mm_per_s": -0.35, "quadrupole_coupling_mm_per_s": 9.02, "Vzz_1e21_V_per_m2": -20.6, "asymmetry": 0, "Vzz_axis": "along c"}, "Sb2": {"isomer_shift_mm_per_s": -0.53, "quadrupole_coupling_mm_per_s": 11.06, "Vzz_1e21_V_per_m2": -25.2, "asymmetry": 0, "Vzz_axis": "along c"}, "Sb3": {"isomer_shift_mm_per_s": 0.04, "quadrupole_coupling_mm_per_s": -8.9, "Vzz_1e21_V_per_m2": 20.3, "asymmetry": 0.54, "Vzz_axis": "at right angles to c"}}, "mean_isomer_shift_mm_per_s": -0.2}, "ground_state": {"method": "r²SCAN+rVV10", "program": "dft", "energy_above_hull_meV_per_atom": 84, "magnetic_order": "none"}, "notes_on_the_results": {"notes": ["By Löwdin's projections, Sb1's valence shell holds 1.61 s and 3.40 p electrons, of which the p orbital along the axis of Vzz holds 1.27 electrons, and the two across it 1.06 each on average; Sb2's valence shell holds 1.62 s and 3.37 p electrons, of which the p orbital along the axis of Vzz holds 1.29 electrons, and the two across it 1.04 each on average; Sb3's valence shell holds 1.56 s and 3.48 p electrons, of which the p orbital along the axis of Vzz holds 0.99 electrons, and the two across it 1.25 each on average. These counts move charge from anions to cations, so they compare only between sites with like neighbours, and to about 0.03 electron. In our tests such counts followed large changes of a gradient, but not always those of about 10%. In a few test crystals an s electron was worth about −19 mm/s of shift, and a p electron +1."]}, "run_times": {"this_property": ["r²SCAN+rVV10 single point with electric field gradients, 2 runs (10 atoms): 17 s (726 k-points) and 26 s (1,568 k-points) on 16 vCPUs (AMD EPYC).", "r²SCAN+rVV10 single point (10 atoms, 384 k-points): 76 s on 4 vCPUs (Intel Xeon).", "Together these used 17 vCPU-minutes."]}}